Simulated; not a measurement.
{"formula": "CeLuO3", "space_group": "Pnma", "property": "magnetic ground state among collinear orders", "method": {"name": "r²SCAN+U (U = 1 eV on Ce)", "program": "dft", "known_error": "On oxides and halides of Ce and uranium we have tested it on only two measured magnets, which are too few to give its error."}, "notes": ["The moments are spins alone, and a site's is that within a sphere whose radius is about 0.4 of its atom's shortest bond.", "In our tests on UO₂, CeO₂ and CeF₃, the gap in r²SCAN+U was about 1 to 3 eV too narrow (against the measured gaps in Chen and Kaltsoyannis, J. Phys. Chem. C 126, 11426, 2022; Lukens et al., Chemical Science, 2023; and Itoh et al., Journal of Luminescence, 2009)."], "caution": "Some of these results are doubtful; see the notes after them.", "structure": {"cell": {"a": 5.998, "b": 8.332, "c": 5.778}, "sites": [["Ce", "4c", 0.0478, 0.25, 0.4866], ["Lu", "4a", 0, 0, 0], ["O", "4c", 0.4456, 0.25, 0.6244], ["O", "8d", 0.1929, 0.5649, 0.6901]], "relaxed_in": "r²SCAN+U (U = 1 eV on Ce)", "starting_structure": "a calculated one from the Materials Project"}, "values": {"magnetic_order": "ferromagnetic", "kind_of_order_is_decided_in_this_method": false, "net_moment_μB_per_formula_unit": 1.0, "magnetisation_T": 0.16, "site_moments_μB": {"Ce": 0.94}, "list_of_orders": [{"order": "parallel spins", "energy_meV_per_magnetic_atom": 0}, {"order": "spins opposed in none of the Ce–Ce pairs at 4.06 Å, half at 4.21 Å, none at 4.27 Å and half at 5.62 Å", "energy_meV_per_magnetic_atom": 0.0}, {"order": "spins opposed in none of the Ce–Ce pairs at 4.06 Å, all at 4.21 Å, none at 4.27 Å and all at 5.62 Å", "energy_meV_per_magnetic_atom": 0.1}, {"order": "spins opposed in none of the Ce–Ce pairs at 4.06 Å, half at 4.21 Å, all at 4.27 Å and half at 5.62 Å", "energy_meV_per_magnetic_atom": 0.3}]}, "ground_state": {"method": "r²SCAN+U", "program": "dft", "energy_above_hull_meV_per_atom": 11}, "notes_on_the_results": {"notes": ["By their coarse meshes of k-points, the list's energies can be several meV off.", "The lowest orders that were compared lie within 1 meV per magnetic atom of each other, so in this method the crystal would order only below about 10 K, if at all, unless other pairs of spins couple more strongly.", "The magnetic order is undecided, since the lowest states are too close to rank with confidence. One of them has opposed spins and no net moment, and the values are for another. The pairs that O bridges at over 140° are Ce–O–Ce at 5.62 Å (153°).", "This is the lowest state found from 15 collinear starts. The list's distances and energies, per Ce, are from rougher runs with fewer k-points, on the structure relaxed from parallel spins. The gap depends on the order: in r²SCAN+U and on the same k-points, another state, with opposed spins and no net moment, has a gap that is 0.12 eV wider. The list leaves out further states, from +0.4 up.", "The electrons with a U may settle in several states, and this is the lowest that a search found in this cell. The moment on Ce is the spin alone, without the orbital moment, which opposes the spin and is usually larger. A run that starts from free atoms' orbitals, with high parallel spins, ends instead in another insulating state. That lies 4 meV per atom above the lowest state that a search of the orbitals finds, with both on a starting guess that a learned potential had relaxed and DFT hadn't."]}}